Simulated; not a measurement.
{"formula": "Tl4HgBr6", "space_group": "P4/mnc", "property": "effective masses", "method": {"name": "r²SCAN+rVV10 without spin–orbit coupling or phonons, as the bare bands' conductivity masses, averaged over each edge's carriers at 300 K", "program": "The DFT code and BoltzTraP2 26.3.1", "known_error": "In our tests against HSE06 with spin–orbit coupling, r²SCAN's mean masses were 8% off for the electrons of 12 semiconductors and 13% off for the holes of nine, which were mostly too light."}, "notes": ["A carrier's mass is the harmonic mean over directions.", "The distance to the next band is the least at one k-point, among the states within 0.1 eV of the edge.", "Spin–orbit coupling on its heavy atoms can change the masses markedly.", "The remaining notes are on the crystal's structure and ground state.", "Without spin–orbit coupling, the gap in r²SCAN+rVV10 of a halide of Tl or Pb is typically about 10% too narrow."], "values": {"electron_mass_mₑ": 0.6, "electron_masses_by_direction_mₑ": {"in the ab plane": 1.6, "along c": 0.27}, "electron_density_of_states_mass_mₑ": 0.82, "effective_density_of_conduction_states_at_300_K_per_cm3": 1.9e+19, "conduction_bottom_at": "Γ", "distance_to_the_next_conduction_band_eV": 0.31, "hole_mass_mₑ": 0.69, "hole_masses_by_direction_mₑ": {"in the ab plane": 0.88, "along c": 0.48}, "hole_density_of_states_mass_mₑ": 0.7, "effective_density_of_valence_states_at_300_K_per_cm3": 1.5e+19, "valence_top_at": "Γ", "distance_to_the_next_valence_band_eV": 0.07}, "structure": {"cell": {"a": 8.805, "c": 8.795}, "sites": [["Tl", "8g", 0.1457, 0.6457, 0.25], ["Hg", "2a", 0, 0, 0], ["Br", "4e", 0, 0, 0.2899], ["Br", "8h", 0.1443, 0.3199, 0]], "relaxed_in": "r²SCAN+rVV10", "starting_structure": "a measured one from the Crystallography Open Database"}, "ground_state": {"method": "r²SCAN+rVV10", "program": "dft", "energy_above_hull_meV_per_atom": 0, "magnetic_order": "none"}, "run_times": {"this_property": ["r²SCAN+rVV10 single point with band energies, 6 runs (22 atoms, 3×3×3 k-mesh): from 12 s (bands at 18 k-points) to 74 s (bands at 320 k-points) on 16 vCPUs (AMD EPYC), summing to 3.9 min.", "BoltzTraP2, band interpolation and Boltzmann transport (22 atoms, 6 bands, 302 irreducible k-points): 8 s on 4 vCPUs (AMD EPYC).", "Together these used 63 vCPU-minutes."]}}